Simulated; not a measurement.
{"formula": "CuPdO3", "space_group": "Cmmm", "property": "orbital make-up of the electronic states", "method": {"name": "r²SCAN+U (U = 3 eV on Cu), with Löwdin's projections of the states", "program": "our DFT code", "known_error": "In our tests on eleven compounds of Cr to Ni, VASP's U, which acts on other orbitals than our DFT code's, gave the d states 1 to 9 points more of the valence edge, in one made the lowest empty state another band's, and moved the d states' centre up by up to 0.4 eV and the anion's p down by up to 0.6 in the five where those were compared, while another choice of orbitals often changes a share by 10 to 60% of itself."}, "notes": ["Our DFT code projects the states on free atoms' orbitals, made orthogonal by Löwdin's method, and our own script averages over energy, so counts and shares are approximate.", "A shell's centre is the mean energy of the middle 80% of its filled states, over all its element's atoms, and its marks are the means around their 10% and 90% points. Its count includes its share of the bonds, so a formally empty shell has one too.", "What a shell has below the lowest energy that is counted, as in the 2s bands of N, O and F, is left out, so its count can be short.", "Energies are from the valence-band top, and states are counted down to −12 eV. A shell may have gaps between its marks, so its centre is a mean and needn't be a level. Weight in a distant band can pull a mark far out, and the centre too.", "The U lowers the filled states of the shell that it acts on and raises the empty ones, so these figures depend on its size.", "The shares of the highest filled and the lowest empty state are means over any states that are degenerate with them. Those within 0.3 eV can differ, since a flatter band nearby can outweigh that state.", "The rest of the states lies in shells that aren't named, such as most elements' outer s, or in no orbital, as between the atoms. Most metals' empty p shells aren't projected on, so their neighbours' counts and shares take in part of that weight.", "The remaining notes are on the crystal's structure and ground state.", "In our tests on ten oxides and oxychlorides of divalent Cu, the gap in r²SCAN with a U missed measured ones by 0.4 eV on average, and was from 1.0 too narrow to 0.4 too wide.", "r²SCAN+U can choose the wrong magnetic order, or give one to a crystal that really has none.", "Where Cu is beyond divalent, the gap and the moments can be false: r²SCAN with a U gave both to LaCuO₃, whose films are paramagnetic metals (Wang et al., arXiv:2504.07369, 2025)."], "caution": "The crystal's structure or ground state is in some doubt; see the notes after the results.", "values": {"filled_shells": {"Cu 3d": {"electrons_per_atom": 9.2, "centre_eV": -4.21, "lower_mark_eV": -6.4, "upper_mark_eV": -2.4}, "Pd 4d": {"electrons_per_atom": 7.9, "centre_eV": -4.44, "lower_mark_eV": -7.2, "upper_mark_eV": -1.6}, "O 2p": {"electrons_per_atom": 4.9, "centre_eV": -4.11, "lower_mark_eV": -7.1, "upper_mark_eV": -1.3}}, "shares_within_0.3_eV_of_the_valence_band_top_percent": {"O 2p": 64, "Pd 4d": 18, "Cu 3d": 15, "the rest": 3}, "shares_within_0.3_eV_of_the_conduction_band_bottom_percent": {"Pd 4d": 39, "O 2p": 35, "Cu 3d": 14, "the rest": 12}, "shares_of_the_highest_filled_state_percent": {"O 2p": 65, "Pd 4d": 22, "Cu 3d": 10, "the rest": 2}, "shares_of_the_lowest_empty_state_percent": {"Pd 4d": 50, "O 2p": 33, "the rest": 16}}, "structure": {"cell": {"a": 7.06, "b": 9.819, "c": 3.058}, "sites": [["Cu", "2a", 0, 0, 0], ["Cu", "2b", 0.5, 0, 0], ["Pd", "4f", 0.25, 0.25, 0.5], ["O", "4j", 0, 0.143, 0.5], ["O", "8p", 0.1962, 0.3723, 0]], "relaxed_in": "r²SCAN+U (U = 3 eV on Cu)", "starting_structure": "a calculated one from the Alexandria database"}, "ground_state": {"method": "r²SCAN+U", "program": "our DFT code", "energy_above_hull_meV_per_atom": 0, "magnetic_order": "antiferromagnetic"}, "notes_on_the_results": {"notes": ["The remaining notes are on the crystal's structure and ground state.", "The electrons with a U may settle in several states, and this is the lowest that a search found in this cell."]}, "run_times": {"this_property": ["Our DFT code, r²SCAN+U single point with density of states (20 atoms, 7×7×7 k-mesh, 12×12×12 k-mesh for the density of states, spin-polarised): 1.8 min on 16 vCPUs (AMD EPYC)."]}}